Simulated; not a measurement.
{"formula": "Ti5AuZn6", "space_group": "Immm", "property": "Bader charges", "method": {"name": "r²SCAN, with Bader's analysis of the density", "program": "our DFT code", "known_error": "In our tests on over 100 crystals, our DFT code's and VASP's mean charges of an element differed by 0.01 e in the median, and by about 0.3 e at most, in perchlorates, where our DFT code's match a calculation with all the electrons."}, "notes": ["Sites are numbered by element in the order of the structure's list, and are given only where an element's atoms differ by 0.05 e or more.", "A Bader charge is not an oxidation state: in a salt it's usually smaller, and in an alloy it also counts how the atoms share the space.", "Our own script averages the atoms' charges, and gives any maximum of the density on a bond between two like atoms of a non-metal or metalloid to those atoms.", "Electrons between the atoms, as in an electride, count as an atom's unless the density has a maximum there.", "The values leave out spin–orbit coupling.", "The remaining notes are on the crystal's structure and ground state.", "A non-collinear magnetic order, of which none was calculated, may be lower.", "r²SCAN can give a metal moments that are too large, or that the real one lacks, and can choose the wrong order."], "caution": "The crystal's structure or ground state is in some doubt; see the notes after the results.", "values": {"mean_charges_e": {"Ti": 1.01, "Au": -1.12, "Zn": -0.66}, "charges_of_unlike_sites_e": {"Ti1": 0.94, "Ti2": 1.11, "Ti3": 0.96, "Zn1": -0.52, "Zn2": -0.73}, "mean_basin_volumes_Å3": {"Ti": 12.1, "Au": 22.1, "Zn": 17.0}}, "structure": {"cell": {"a": 3.976, "b": 7.685, "c": 12.076}, "sites": [["Ti", "2a", 0, 0, 0], ["Ti", "4i", 0, 0, 0.3223], ["Ti", "4j", 0.5, 0, 0.1612], ["Au", "2d", 0.5, 0, 0.5], ["Zn", "4h", 0, 0.2425, 0.5], ["Zn", "8l", 0, 0.2538, 0.1665]], "relaxed_in": "r²SCAN", "starting_structure": "a calculated one from the Alexandria database"}, "ground_state": {"method": "r²SCAN", "program": "our DFT code", "energy_above_hull_meV_per_atom": 83, "magnetic_order": "ferrimagnetic", "kind_of_order_is_decided_in_this_method": false}, "notes_on_the_results": {"notes": ["The remaining notes are on the crystal's structure and ground state.", "The magnetic order is undecided, since the lowest states are too close to rank with confidence.", "In its magnetic order, a distortion shifts atoms by up to 0.02 Å, which is averaged out in the structure that is given."]}, "run_times": {"this_property": ["Our DFT code, r²SCAN single point with Bader charges (12 atoms, 540 k-points, spin-polarised): 73 s on 16 vCPUs (AMD EPYC)."]}}